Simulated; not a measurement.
{"formula": "Cu2O3", "space_group": "Cmmm", "property": "orbital make-up of the electronic states", "method": {"name": "r²SCAN, with Löwdin's projections of the states", "program": "our DFT code", "known_error": "In our tests on 61 crystals, our DFT code and VASP agreed within 0.05 eV on a centre and 1 point on a share nine times in ten, but another choice of orbitals often changes a share by 10 to 60% of itself, and typically moves a centre by 0.1 eV, or by 0.3 for an early metal's d and 0.7 for a metal's p."}, "notes": ["Our DFT code projects the states on free atoms' orbitals, made orthogonal by Löwdin's method, and our own script averages over energy, so counts and shares are approximate.", "A shell's centre is the mean energy of the middle 80% of its filled states, over all its element's atoms, and its marks are the means around their 10% and 90% points. Its count includes its share of the bonds, so a formally empty shell has one too.", "What a shell has below the lowest energy that is counted, as in the 2s bands of N, O and F, is left out, so its count can be short.", "Energies are from the Fermi level, and states are counted down to −12 eV. A shell may have gaps between its marks, so its centre is a mean and needn't be a level. Weight in a distant band can pull a mark far out, and the centre too.", "Densities of states are of both spins, and are converged to about 5%, except beside narrow peaks and in dips. Those at the Fermi level are averaged over about 0.1 eV, so beside a steep edge they take in its tail.", "The rest of the states lies in shells that aren't named, such as most elements' outer s, or in no orbital, as between the atoms. Most metals' empty p shells aren't projected on, so their neighbours' counts and shares take in part of that weight.", "The remaining notes are on the crystal's structure and ground state.", "Without a U, r²SCAN can turn an insulating oxide or halide with moments into a metal.", "r²SCAN can give a metal moments that are too large, or that the real one lacks, and can choose the wrong order."], "caution": "The crystal's structure or ground state is in some doubt; see the notes after the results.", "values": {"filled_shells": {"Cu 3d": {"electrons_per_atom": 9.0, "centre_eV": -3.52, "lower_mark_eV": -6.0, "upper_mark_eV": -1.5}, "O 2p": {"electrons_per_atom": 4.9, "centre_eV": -3.76, "lower_mark_eV": -6.5, "upper_mark_eV": -0.9}}, "states_at_the_fermi_level_per_eV_per_atom": 0.22, "mean_states_per_eV_per_atom_in_ranges_from_the_fermi_level": {"−1.5 to 0 eV": 0.63, "−0.3 to 0 eV": 0.23, "0 to 0.3 eV": 0.3, "0 to 1.5 eV": 0.44}, "shares_at_the_fermi_level_percent": {"O 2p": 54, "Cu 3d": 41, "the rest": 5}, "states_at_the_fermi_level_per_eV_per_atom_of_its_element": {"Cu 3d": 0.22, "O 2p": 0.2}}, "structure": {"cell": {"a": 7.301, "b": 9.438, "c": 2.867}, "sites": [["Cu", "2a", 0, 0, 0], ["Cu", "2b", 0.5, 0, 0], ["Cu", "4f", 0.25, 0.25, 0.5], ["O", "4j", 0, 0.1301, 0.5], ["O", "8p", 0.1804, 0.3686, 0]], "relaxed_in": "r²SCAN", "starting_structure": "a calculated one from the Alexandria database"}, "ground_state": {"method": "r²SCAN", "program": "our DFT code", "energy_above_hull_meV_per_atom": 79, "magnetic_order": "ferromagnetic", "kind_of_order_is_decided_in_this_method": false}, "notes_on_the_results": {"notes": ["Within 1.5 eV of the Fermi level the density of states, per eV and atom and averaged over about 0.1 eV, is highest (0.94) at −0.60 eV. Within 1.5 eV of the Fermi level it is lowest (0.21) at −0.05 eV.", "The remaining notes are on the crystal's structure and ground state.", "Another structure of this formula, one from the Materials Project in space group Fdd2, lies 6 meV per atom below the crystal.", "The magnetic order is undecided, since the lowest states are too close to rank with confidence."]}, "run_times": {"this_property": ["Our DFT code, r²SCAN single point with density of states (10 atoms, 432 k-points, 3,312-point k-mesh for the density of states, spin-polarised): 27 s on 16 vCPUs (AMD EPYC)."]}}